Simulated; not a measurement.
{"material": "amorphous Zr₄₉Al₄₀Ta₁₁ oxide", "family": "amorphous high-κ oxides", "design": {"base": "Zr", "second": "Al", "second_percent": 40, "third": "Ta", "third_percent": 11, "fourth": null, "fourth_percent": 0, "nitrogen": 0}, "nominal_atomic_percent": {"Al": 14.01, "O": 64.97, "Ta": 3.85, "Zr": 17.16}, "method": "One cell of this glass, which learned potentials quenched from the melt and DFT then relaxed. One cell's values scatter about the glass's. Springs kept the hot anions from pairing. So fast a quench leaves more disorder than a real glass has, and the composition may really crystallise or unmix. VASP then calculated the cells in r²SCAN+rVV10 at one k-point, without spin. A cell counts as relaxed if no force is over 0.15 eV/Å. A learned potential proposes how the ions follow a strain or a field, and directions in which it slides are pinned. That can leave one cell's modulus a fifth too high. The moduli are Voigt's averages, an upper bound. Neighbours are counted within 1.32 times the cation's usual distance to its three nearest anions, and their means are over the cations. The mean bond length averages each kind of bond's median. The formation energy is from the elements' crystals and molecules, whose runs had their own cutoff and k-meshes, with no correction. The electrons' responses are plain r²SCAN's. The spectrum is of independent electrons on a finer mesh, with the empty bands raised by HSE06's shift. Tauc's line is fitted where α is 30,000 to 200,000 per cm, and no gap is given where it ends well below the cells' lowest transitions. The index is at 633 nm, from ε∞ in a finite field, with that spectrum's dispersion.", "check_against_measurements": {"summary": "Against measurements on dense films and bulk glasses of oxides and oxynitrides, this method's mean error, and its root-mean-square error in a change, were: density 1% low and 5% (45 cases); Young's modulus 18% low and 21% (29 cases); index 1% high and 3% (34 cases); dielectric constant κ 3% low and 37% (76 cases); Tauc gap 13% low and 23% (31 cases, and 1 with no value). Over amorphous materials of all sorts, they were 1% high and 2% for 50 bond lengths, and 1% high and 13% for 53 coordination numbers. No formation energy or thermal conductivity was compared.", "properties": {"density": {"bar": "met", "least_change_taken_as_resolved": "12%"}, "Young's modulus": {"bar": "missed, with an error in a change of 21% (23% among films), against a bar of 11% and 64% for predicting no change", "least_change_taken_as_resolved": "26%"}, "refractive index": {"bar": "missed, with an error in a change of 4.1% among films, against a bar of 3.5% and 19% for predicting no change", "least_change_taken_as_resolved": "7%"}, "dielectric constant κ": {"bar": "missed, with an error in a change of 37% (45% among films), against a bar of 15% and 90% for predicting no change", "least_change_taken_as_resolved": "57%"}, "Tauc gap": {"bar": "missed, with an error in a change of 23%, against a bar of 9% and 39% for predicting no change", "least_change_taken_as_resolved": "26%"}, "mean bond length": {"bar": "missed, with an error in a change of 2.7% among films, against a bar of 2% and 22% for predicting no change", "least_change_taken_as_resolved": "4%"}, "mean coordination number": {"bar": "missed, with an error in a change of 13% (15% among films), against a bar of 10% and 69% for predicting no change", "least_change_taken_as_resolved": "17%"}}}, "known_limit": "In the comparison with measurements, five of nine films with much La or Zr had a calculated κ of 1.6 to 1.8 times the measured one, though two of LaLuO₃ had a third too little. So a rise in κ that comes from adding either may not be real.", "atoms_in_the_cell": {"Al": 15, "O": 66, "Ta": 3, "Zr": 18}, "density_g_per_cm3": 5.095, "mean_coordination": 5.583, "mean_bond_length_angstrom": 2.005, "formation_energy_ev_per_atom": -3.428, "failures": ["It gave no elastic constants. They came out unstable, which this method's noise can cause."], "structure_from_the_learned_potential": {"cubic_cell_side_angstrom": 10.618, "positions_angstrom": {"Al": [[1.58, 7.242, 0.596], [0.637, 10.409, 0.938], [7.582, 1.77, 2.851], [4.941, 3.24, 3.05], [8.352, 10.442, 0.399], [2.674, 1.992, 10.555], [3.492, 5.154, 1.374], [8.726, 4.632, 3.233], [6.022, 1.247, 0.555], [1.054, 4.257, 10.015], [1.198, 3.612, 6.635], [3.683, 10.047, 0.224], [7.005, 6.409, 5.048], [10.452, 1.434, 8.978], [8.978, 2.44, 5.411]], "O": [[4.278, 1.118, 0.428], [3.93, 5.43, 8.067], [0.439, 7.806, 7.805], [5.448, 3.355, 4.722], [1.149, 1.82, 3.916], [8.04, 4.878, 9.862], [0.807, 7.347, 2.182], [10.102, 0.279, 10.299], [1.624, 9.037, 0.148], [4.99, 4.79, 2.239], [5.322, 6.238, 5.425], [6.372, 2.696, 10.076], [8.285, 8.334, 8.289], [2.323, 5.193, 2.793], [4.988, 0.039, 7.27], [2.484, 3.843, 0.572], [7.578, 2.568, 6.44], [2.515, 4.562, 5.838], [8.007, 8.962, 3.27], [1.95, 9.946, 4.356], [2.872, 7.834, 8.458], [4.814, 2.669, 7.138], [2.688, 0.257, 9.443], [8.492, 2.961, 3.827], [10.543, 3.67, 0.83], [8.207, 5.488, 5.976], [10.104, 3.344, 6.368], [10.377, 9.797, 2.294], [7.316, 10.422, 6.587], [10.522, 4.659, 3.471], [1.758, 1.117, 1.323], [7.12, 0.624, 4.152], [9.175, 2.643, 8.881], [9.887, 7.229, 4.093], [9.498, 0.813, 5.083], [8.919, 8.741, 0.458], [0.229, 0.257, 7.741], [6.679, 7.091, 10.136], [7.823, 4.111, 1.765], [3.853, 9.783, 2.034], [3.288, 2.716, 2.818], [1.894, 1.966, 6.559], [7.187, 0.232, 9.701], [0.729, 6.076, 10.227], [2.486, 9.976, 6.902], [1.267, 4.485, 8.196], [8.447, 1.453, 1.319], [2.633, 7.254, 5.626], [7.446, 5.828, 3.472], [6.682, 10.374, 1.386], [5.997, 2.139, 2.192], [0.41, 5.973, 5.986], [6.322, 4.581, 7.734], [7.685, 7.976, 5.603], [5.371, 7.952, 7.625], [9.366, 5.949, 8.145], [4.832, 9.074, 9.954], [1.166, 2.394, 9.576], [3.653, 2.711, 9.193], [8.76, 6.536, 1.372], [9.98, 9.196, 5.745], [5.07, 5.13, 10.418], [4.297, 0.956, 4.689], [5.743, 7.426, 2.09], [3.257, 6.718, 0.525], [5.195, 9.015, 4.682]], "Ta": [[9.531, 8.067, 2.356], [8.289, 9.788, 5.076], [5.217, 3.799, 9.068]], "Zr": [[0.823, 0.334, 5.594], [1.132, 6.309, 4.08], [2.941, 0.676, 3.27], [5.935, 1.402, 5.823], [8.677, 6.956, 9.818], [6.658, 5.828, 1.379], [4.547, 4.595, 6.094], [4.053, 8.601, 6.19], [8.691, 3.227, 0.198], [3.371, 1.212, 7.706], [1.382, 9.357, 8.562], [4.637, 7.081, 9.433], [1.289, 3.339, 2.523], [1.919, 6.287, 7.424], [5.746, 9.204, 2.74], [9.448, 7.207, 6.508], [8.368, 4.236, 7.654], [6.611, 9.477, 8.356]]}}, "structure_relaxed_by_dft": {"cubic_cell_side_angstrom": 10.591, "positions_angstrom": {"Al": [[1.568, 7.219, 0.59], [0.618, 10.375, 0.936], [7.57, 1.762, 2.851], [4.931, 3.224, 3.047], [8.334, 10.421, 0.41], [2.677, 1.98, 10.537], [3.503, 5.148, 1.352], [8.711, 4.629, 3.259], [6.033, 1.248, 0.542], [1.068, 4.224, 9.973], [1.186, 3.616, 6.583], [3.728, 10.04, 0.215], [6.981, 6.404, 5.035], [10.422, 1.434, 8.951], [8.946, 2.429, 5.405]], "O": [[4.285, 1.134, 0.441], [3.914, 5.413, 8.061], [0.427, 7.779, 7.799], [5.456, 3.346, 4.712], [1.138, 1.809, 3.906], [7.997, 4.862, 9.824], [0.799, 7.323, 2.172], [10.065, 0.292, 10.273], [1.541, 8.989, 0.13], [4.982, 4.78, 2.252], [5.297, 6.238, 5.409], [6.359, 2.714, 10.064], [8.265, 8.336, 8.276], [2.323, 5.187, 2.766], [4.956, 0.032, 7.261], [2.492, 3.826, 0.565], [7.545, 2.554, 6.43], [2.521, 4.543, 5.802], [7.977, 8.912, 3.274], [1.952, 9.897, 4.334], [2.878, 7.84, 8.426], [4.785, 2.657, 7.116], [2.696, 0.233, 9.439], [8.449, 2.959, 3.833], [10.529, 3.67, 0.809], [8.188, 5.459, 5.933], [10.066, 3.337, 6.35], [10.321, 9.779, 2.292], [7.297, 10.403, 6.582], [10.504, 4.64, 3.467], [1.753, 1.101, 1.315], [7.094, 0.606, 4.133], [9.16, 2.647, 8.857], [9.878, 7.202, 4.103], [9.461, 0.809, 5.061], [8.892, 8.724, 0.454], [0.222, 0.259, 7.721], [6.649, 7.056, 10.099], [7.828, 4.115, 1.773], [3.834, 9.743, 2.009], [3.28, 2.704, 2.811], [1.874, 1.969, 6.53], [7.153, 0.273, 9.699], [0.766, 6.046, 10.16], [2.463, 9.962, 6.876], [1.265, 4.45, 8.161], [8.445, 1.454, 1.331], [2.608, 7.235, 5.622], [7.437, 5.842, 3.456], [6.676, 10.351, 1.402], [6.0, 2.148, 2.177], [0.416, 5.92, 5.982], [6.289, 4.574, 7.695], [7.662, 7.951, 5.607], [5.376, 7.925, 7.609], [9.341, 5.927, 8.117], [4.863, 9.068, 9.914], [1.18, 2.366, 9.546], [3.648, 2.696, 9.172], [8.757, 6.515, 1.345], [9.967, 9.173, 5.731], [5.024, 5.115, 10.418], [4.298, 0.949, 4.65], [5.735, 7.421, 2.072], [3.253, 6.728, 0.533], [5.187, 8.991, 4.691]], "Ta": [[9.499, 8.033, 2.354], [8.263, 9.76, 5.069], [5.192, 3.796, 9.046]], "Zr": [[0.816, 0.324, 5.568], [1.159, 6.299, 4.081], [2.926, 0.662, 3.249], [5.913, 1.386, 5.813], [8.651, 6.947, 9.779], [6.636, 5.807, 1.38], [4.545, 4.581, 6.074], [4.029, 8.578, 6.195], [8.667, 3.228, 0.2], [3.338, 1.213, 7.685], [1.36, 9.331, 8.553], [4.63, 7.065, 9.412], [1.288, 3.335, 2.514], [1.899, 6.271, 7.437], [5.728, 9.189, 2.755], [9.44, 7.185, 6.476], [8.335, 4.228, 7.631], [6.582, 9.469, 8.346]]}}, "run_times": ["melt and quench on the learned potential PET-MAD-S 1.6 (with VASP's single points, to correct its pressure), 6 runs (100 to 102 atoms): 6,458 to 7,736 s each on 4 vCPUs (AMD EPYC).", "r²SCAN+rVV10 relaxation in VASP, 6 runs (100 to 102 atoms): 340 to 613 s each on 16 vCPUs (AMD EPYC).", "r²SCAN response to a field in VASP, 4 runs (100 atoms): 1,298 to 2,532 s each on 16 vCPUs (AMD EPYC, Intel Xeon).", "r²SCAN+rVV10 force constants in VASP, 4 runs (100 atoms): 421 to 765 s each on 16 vCPUs (AMD EPYC, Intel Xeon).", "r²SCAN+rVV10 elastic constants in VASP, 5 runs (100 atoms): 633 to 1,520 s each on 16 vCPUs (AMD EPYC, Intel Xeon).", "HSE06 levels in VASP, 4 runs (100 atoms): 234 to 280 s each on 16 vCPUs (AMD EPYC).", "r²SCAN optical spectrum in VASP, 4 runs (100 atoms): 680 to 1,077 s each on 16 vCPUs (AMD EPYC).", "r²SCAN+rVV10 elastic constants in VASP, with no result: 881 s on 16 vCPUs (AMD EPYC)."]}